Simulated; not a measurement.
{"formula": "Y2MnSnO6", "space_group": "R3", "property": "spontaneous polarisation and its reversal", "method": {"name": "r²SCAN+U (U = 1.7 eV on Mn), by the Berry phase along a path from a relaxed non-polar structure, at 0 K", "program": "The DFT code, with our own scripts for that structure, the path, the branch and the barrier", "known_error": "In our tests on 22 ferroelectric phases, the polarisation at 0 K was typically 28% from the one measured at finite temperature and usually too high, by half or more in all five with barriers under 5 meV per atom. At worst it was 6.6 times the measured one in SrBi₂Ta₂O₉ and 3.5 times in Sn₂P₂S₆, or 1.9 and 2.3 times other published values, which we took up only after seeing those misses. No measurement tests the barrier or the field."}, "notes": ["The polarisation is the change from the reference, a non-polar structure halfway to the reversed crystal, on the one branch that the Berry phase follows over 10 points of a path from there to the crystal, which are interpolated and not relaxed. It is the charge that this route carries, and one that moves other atoms, or turns whole molecules, can give another size or the opposite sign.", "The reference was relaxed with its symmetry held, and is given with its own axes, origin and order of sites.", "The shifts of the crystal's sites run from the reference to the crystal, and are measured from the mean of the O atoms.", "The ideal field comes from the path's steepest slope of the energy against the polarisation, with the whole crystal turning over at once. Real crystals switch at far lower fields, by moving the walls between domains, if they don't break down first.", "Of four far references that were found, DFT was given only the two that a learned potential, PET-OMat, chose after relaxing each itself. No value here is the potential's.", "References were sought only in the cell of the crystal's magnetic order. An antipolar order that needs a larger cell wasn't tried, and could lie far lower, even below the crystal.", "Where a cation has a lone pair, as Pb, Bi and Sn can, r²SCAN can greatly overstate the polar distortion, as it did in PbTiO₃ and Sn₂P₂S₆.", "The values leave out spin–orbit coupling.", "The remaining notes are on the crystal's structure and ground state.", "In our tests on oxides of divalent Mn or Ni, the gap in r²SCAN with a U was mostly too narrow, by up to 1.8 eV.", "r²SCAN+U can choose the wrong magnetic order, or give one to a crystal that really has none."], "caution": "Some of these results are doubtful; see the notes after them.", "structure": {"cell": {"a": 5.591, "c": 14.542}, "sites": [["Y", "3a", 0, 0, 0], ["Y", "3a", 0, 0, 0.4978], ["Mn", "3a", 0, 0, 0.2219], ["Sn", "3a", 0, 0, 0.7125], ["O", "9b", 0.05, 0.3446, 0.7791], ["O", "9b", 0.0592, 0.689, 0.283]], "relaxed_in": "r²SCAN+U (U = 1.7 eV on Mn)", "starting_structure": "a calculated one from the Alexandria database"}, "values": {"spontaneous_polarisation_μC_per_cm2": 76.4, "switching_barrier_upper_bound_meV_per_atom": 84.6, "polar_well_depth_upper_bound_meV_per_atom": 45.7, "ideal_switching_field_upper_bound_MV_per_cm": 45.0, "its_components_along_the_axes_μC_per_cm2": {"c": 76.4}, "quanta_between_branches_μC_per_cm2": {"c": 178}, "shifts_along_the_polarisation_Å": {"Y1": 1.2, "Y2": 0.28, "Mn": 0.35, "Sn": 0.21, "O1": -0.12, "O2": 0.12}, "reference_band_gap_eV": 2.6, "reference_energy_above_the_crystal_meV_per_atom": 45.7, "reference_structure": {"space_group": "R-3", "cell": {"a": 5.667, "c": 14.189}, "sites": [["Y", "6c", 0, 0, 0.2805], ["Mn", "3a", 0, 0, 0], ["Sn", "3b", 0, 0, 0.5], ["O", "18f", 0.0313, 0.3997, 0.2566]]}}, "ground_state": {"method": "r²SCAN+U", "program": "dft", "energy_above_hull_meV_per_atom": 59, "magnetic_order": "antiferromagnetic"}, "notes_on_the_results": {"notes": ["The path has a hump, 49% of the way from the crystal to the reference. It may be far smaller or absent on a better path, and another route could be easier. Without the hump, the barrier would be the reference's own height.", "The path has a gap at every point that was calculated.", "The search went on to far references, which take a large shear, or a shift of over 1.2 Å for some atom or 0.56 Å as a root mean square. Their paths' values are printed only for comparison, since a real crystal may well not switch by so long a route.", "A far one, in space group P-1, lies 270 meV per atom above the crystal. Its unrelaxed path's barrier is 441 meV per atom, and it carries 101 μC/cm².", "A far one, in space group P-1, lies 270 meV per atom above the crystal. Its unrelaxed path's barrier is 493 meV per atom, and it carries 101 μC/cm²."]}, "run_times": {"this_property": ["r²SCAN+U relaxation, 5 runs (20 atoms, 36 k-points, spin-polarised): from 17 s (8 steps) to 41 s (11 steps) on 16 vCPUs (Intel Xeon), summing to 2.2 min.", "r²SCAN+U single point, 3 runs (20 atoms, spin-polarised): from 21 s to 34 s (both of those: 144 k-points) on 16 vCPUs (Intel Xeon), summing to 88 s.", "r²SCAN+U single point with band energies, 6 runs (20 atoms, spin-polarised): from 31 s (144 k-points, bands at 29 k-points) to 84 s (144 k-points, bands at 155 k-points) on 16 vCPUs, summing to 4.6 min.", "r²SCAN+U single point with Berry-phase polarisation, 33 runs (20 atoms, spin-polarised): from 17 s to 55 s (both of those: 100 k-points) on 16 vCPUs, summing to 16 min.", "The learned potential PET-OMat, screening of polarisation-switching paths (20 atoms, 4 paths): 35 s on 4 vCPUs (Intel Xeon).", "Together these used 6.5 vCPU-hours."]}}